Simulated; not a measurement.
{"formula": "BaAlNbO5", "space_group": "C2/c", "property": "point defect", "of": {"defect": "W on Nb's site"}, "method": {"name": "HSE06 supercell at one k-point, with the atoms held where r²SCAN left them after a search in PBEsol, and corrected for its size", "program": "VASP 6.6.1, with our DFT code for the band gap and the permittivities, and pydefect 0.10.1 for the correction"}, "notes": ["Charges from +1 to −1 were calculated, in a supercell of 80 atoms whose images lie 10.6 Å apart. There, at one mean-value k-point, away from Γ, VASP relaxed eleven defect structures with PBEsol, and then, with r²SCAN, the best at each charge that the defect held. A relaxation stops, often at its first step in the second functional, once it is predicted to gain under 4 meV more in the first or 8 meV in the second, and that gain is counted. One that runs out of steps may have up to 50 meV left. The size correction (after Kumagai and Oba) uses a static permittivity of 13 to 146 by axis.", "Where W has a partly filled d or f shell, its levels are less sure, since its structures and spins come from semilocal functionals, and a hybrid too can misplace such a shell.", "Each charge's spin was chosen at a k-point that splits degenerate levels, and in PBEsol unless another came close there, so a higher one may be the true one. Only the nearest neighbours are listed, so longer bonds may be left out.", "The remaining notes are on the crystal's structure and ground state.", "In a wide-gap oxide of Ti, V, Nb, Ta, Mo or W, the gap in r²SCAN is typically 0 to 15% below the measured edge of absorption, by our tests."], "caution": "Some of these results are doubtful; see the notes after them.", "structure": {"cell": {"a": 7.042, "b": 9.358, "c": 7.524, "beta": 114.39}, "sites": [["Ba", "4e", 0, 0.3321, 0.25], ["Al", "4e", 0, 0.6898, 0.25], ["Nb", "4a", 0, 0, 0], ["O", "4e", 0, 0.0556, 0.25], ["O", "8f", 0.0856, 0.1989, 0.605], ["O", "8f", 0.204, 0.4281, 0.8987]], "relaxed_in": "r²SCAN", "starting_structure": "a guess, made by putting other elements into a known structure and scaling its cell"}, "values": {"host_band_gap_eV": 4.48, "stable_charges": [1, 0, -1], "transition_levels": [{"charges": "+1/0", "above_valence_band_eV": 3.53, "below_conduction_band_eV": 0.95}, {"charges": "0/-1", "above_valence_band_eV": 3.98, "below_conduction_band_eV": 0.5}]}, "ground_state": {"method": "r²SCAN", "program": "our DFT code", "energy_above_hull_meV_per_atom": 56, "magnetic_order": "none"}, "notes_on_the_results": {"notes": ["VASP then ran HSE06 on three of the defect's structures and on the perfect cell, with the atoms held. Those are the states that were stable in r²SCAN or might become so, with any other spin that lay lowest in PBEsol but that neither of the two could hold, and the hybrid hasn't tested any other charge. The valence-band top is the perfect cell's highest level, moved by r²SCAN's step from its k-point to the true top, and the gap of 4.5 eV is HSE06's by our DFT code.", "As the Fermi level rises through the gap, the defect's charge goes from +1 to 0, then −1. (+1/0) lies 3.53 eV above the valence-band top and 0.95 eV below the conduction-band bottom. (0/−1) lies 3.98 eV above the valence-band top and 0.50 eV below the conduction-band bottom.", "Counting from the valence-band top, the study from r²SCAN's energies, in the same gap, has (+1/0) at 3.64 eV; (0/−1) at 4.00 eV.", "At a charge of +1, it has 6 O at 1.87 to 1.95 Å, where Nb had 6 O at 1.95 to 2.02 Å. At a charge of 0, with one unpaired electron and 76% of the atoms' spin on one W, it has 6 O at 1.92 to 1.99 Å, where Nb had 6 O at 1.95 to 2.02 Å. At a charge of −1, with two unpaired electrons and 63% of the atoms' spin on one W, it has 6 O at 1.94 to 2.02 Å, where Nb had 6 O at 1.95 to 2.02 Å.", "At a charge of −1, HSE06 leaves a force of 0.8 eV/Å, net of any in the perfect cell, on an atom, so that state might gain up to some tenths of an eV by relaxing.", "In the study in r²SCAN, the last electron at a charge of −1 is bound hardly more deeply, if at all, than one that traps itself in the perfect crystal, which gains 0.44 eV with its self-interaction avoided. So it may belong or pass to the host, and that charge may not be stable. In such a compound of Nb, HSE06's gap may be too wide as well as too narrow, and the levels' depths err with it."], "on_the_method": {"known_error": "Twenty donors' levels were 0.13 eV from measured ones on average, but the eight deeper than 0.1 eV were 0.3 off and the worst 1.2."}}, "run_times": {"this_property": ["Our DFT code, r²SCAN single point (16 atoms, 45 k-points): 12 s on 4 vCPUs (Intel Xeon).", "Our DFT code, HSE06 single point with band energies (16 atoms, 24 k-points, bands at 5 k-points): 64 s on 16 vCPUs (Intel Xeon).", "Our DFT code, r²SCAN single point with band energies (16 atoms, 84 k-points, bands at 4 k-points): 24 s on 4 vCPUs (Intel Xeon).", "Our DFT code, r²SCAN DFPT Γ-point phonons, permittivity and Born charges with their ground state (16 atoms, 45 k-points, further k-points of its own for the field's response): 67 s on 16 vCPUs (Intel Xeon).", "Our DFT code, r²SCAN DFPT Γ-point phonons with their ground state (16 atoms, 160 k-points): 63 s on 16 vCPUs (Intel Xeon).", "pydefect, finite-size charge corrections, 13 runs: 2 to 4 s each on 4 vCPUs, summing to 39 s.", "Its runs, timed or not, include those on the perfect crystal, and the semilocal search for the defect's structures."]}}